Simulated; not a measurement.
{"material": "amorphous SiO₂/largely crystalline HfO₂ with an oxide layer of 75% Rb and 25% Y", "family": "dipole layers between amorphous silica and largely crystalline hafnia", "design": {"dopant": "Rb", "codopant": "Y", "share": 25}, "added_cations_1e14_per_cm2": {"Rb": 5.44, "Y": 1.81}, "method": "Learned potentials made this structure. NEP89 quenched the two films, and PET-MAD relaxed them, and then, with every mass set to 25 u, melted the middle of the stack at 5000 K, held it at 3200 K for 4.5 ps, cooled it to 1400 K in 9 ps and then to 100 K, and relaxed it. r²SCAN at 500 eV (PAW, Γ point, dipole correction) then relaxed it for up to 12 steps, towards 0.12 eV/Å. Atoms tagged 0 stayed where the potentials put them, and those tagged 2 moved as one body. The undoped stacks' and crystalline oxides' values were calculated beforehand in the DFT code, with the same PAW files. A threshold shift is the vacuum step of a blank, which is the same stack with a layer of HfO₂, less this stack's.", "check_against_measurements": "This method missed its check: for six elements, differences between mean shifts were 0.32 V off, where 0.25 was allowed and predicting no change gives 0.44. That supports a large change's direction, and not its size. The other quantities are unchecked. No measured shift was compared for Rb. Measured with Y alone, in other stacks: −0.14 V for 0.1 nm of its oxide, and −0.22 V for 0.7 nm (Zheng et al., IEEE Transactions on Electron Devices, 2022).", "limits": "There is no silicon channel, gate metal or fixed charge, and the layer was put at the interface by hand. The potentials have no explicit long-range electrostatics. PET-MAD's energies favour large dipoles more than r²SCAN's do, so it probably exaggerates differences between layers. The slab's free faces can set its gap. The melt's height is fixed by an assumed volume for each oxide, which the added thickness mostly repeats.", "note": "This is one small glass. Its step scatters from glass to glass by 0.6 to 1.2 V, depending on the layer, so only the mean of many is a prediction. A state's shares are as the DFT code divides it among the atoms, and another division would give other shares.", "zero_of_the_shifts": "The blank only adds HfO₂ to HfO₂, which should shift nothing, yet its vacuum step lies 0.26 ± 0.05 V from that of the stack with no layer, for an unknown cause. So the zero of these shifts is unsure by about that much, and those from the blank were mostly more negative than the measured ones.", "threshold_shift_of_all_cells_V": {"mean": -1.668, "standard_error": 0.107, "cells": 122, "mean_from_the_stack_with_no_layer": -1.406}, "r2SCAN": {"vacuum_step_hafnia_less_silica_eV": 0.705, "slab_gap_eV": 3.274, "highest_filled_state_shares": {"Si": 0.0, "O": 0.94, "Hf": 0.05, "Rb": 0.01, "Y": 0.0}, "lowest_empty_state_shares": {"Si": 0.2, "O": 0.68, "Hf": 0.0, "Rb": 0.12, "Y": 0.01}, "threshold_shift_V": -2.637, "largest_force_left_eV_per_angstrom": 0.092, "dopants": {"Rb": {"effective_coordination_number": 5.02, "oxygen_bond_angstrom": 2.944, "share_of_its_oxygens_on_Si": 0.59, "share_of_its_oxygens_on_Hf": 0.44}, "Y": {"effective_coordination_number": 4.69, "oxygen_bond_angstrom": 2.189, "share_of_its_oxygens_on_Si": 0.78, "share_of_its_oxygens_on_Hf": 0.22}}, "Si_O_Si_bridges": 45, "oxygens_on_one_Si": 7, "O_O_bonds": 0}, "structure_from_the_learned_potentials": {"cell_angstrom": [10.5, 10.5, 29.0], "elements": "Si O O O O Si Si O O O Si O Si O O Si Si O Si Si O O O O O O O Si O O Si O O O O O O O Si O Si Si O O Si O Si O O O O Si O O O O Si O O O Si O O Si O O Si O O Si Si Si O Hf Hf O O O O O O O O Hf O Hf O O O O O Hf O Hf O Hf O O O O O Hf Hf O O Hf Hf O O O O O Hf Hf O O O O Hf Hf O O O O Hf Hf O O O O Hf Hf O O Hf Hf O Hf Hf O O O Hf O Rb O Y Rb O Y O Rb O Rb Rb O O Rb", "tags": "00000101101101110010101010110010110000110110010101101101111000011010010022122212111111222121212112212111221211122211112212211211122222211221221111111111111111", "positions_angstrom": [[2.89, 8.423, 5.652], [7.888, 6.806, 6.0], [8.286, 2.009, 6.978], [9.665, 8.575, 5.504], [4.387, 8.602, 5.076], [0.508, 9.774, 12.334], [6.776, 9.222, 8.533], [3.931, 2.564, 9.848], [1.568, 6.464, 11.895], [8.072, 8.752, 7.67], [8.939, 7.579, 12.038], [10.421, 4.95, 10.507], [1.938, 3.24, 6.719], [7.289, 10.136, 9.773], [8.613, 6.238, 12.911], [9.148, 5.656, 9.826], [1.843, 8.073, 8.193], [3.144, 2.26, 6.239], [7.783, 4.94, 13.515], [1.388, 6.0, 6.194], [6.311, 2.084, 10.382], [4.971, 0.527, 5.487], [2.042, 9.099, 12.157], [1.742, 9.541, 5.295], [7.852, 4.848, 10.39], [8.966, 5.626, 8.188], [9.147, 7.156, 10.461], [6.337, 5.134, 10.986], [0.643, 9.047, 7.652], [0.4, 2.81, 6.415], [0.13, 1.213, 10.081], [2.182, 4.626, 5.956], [6.184, 6.664, 11.484], [0.525, 0.438, 13.432], [7.006, 9.18, 5.242], [5.868, 2.868, 5.931], [1.496, 6.551, 7.725], [10.315, 5.756, 5.896], [2.287, 7.753, 11.266], [3.842, 7.434, 11.048], [8.16, 8.385, 6.075], [7.021, 9.974, 11.418], [7.254, 0.665, 12.431], [10.125, 0.452, 6.024], [8.85, 5.644, 6.565], [1.692, 1.644, 10.214], [0.329, 9.528, 6.114], [1.84, 8.145, 9.76], [4.987, 1.571, 7.99], [9.75, 2.253, 10.859], [2.281, 4.165, 10.891], [9.874, 1.693, 6.996], [0.034, 10.256, 10.833], [5.474, 9.364, 11.486], [2.157, 7.042, 5.216], [5.963, 7.979, 9.316], [5.359, 7.877, 10.831], [0.846, 4.186, 13.108], [7.8, 8.695, 12.003], [5.635, 9.435, 7.406], [4.702, 1.822, 6.398], [6.578, 3.609, 8.292], [3.113, 8.473, 7.269], [1.073, 4.892, 11.698], [10.179, 8.4, 12.7], [1.97, 3.516, 8.304], [2.433, 3.021, 9.779], [10.328, 1.296, 8.481], [8.047, 4.34, 6.101], [5.445, 2.759, 9.24], [7.188, 3.207, 6.823], [5.518, 9.542, 5.793], [3.508, 2.207, 22.096], [0.007, 0.737, 23.489], [3.209, 4.971, 19.776], [7.003, 2.207, 22.1], [5.252, 4.694, 23.866], [5.258, 7.136, 23.916], [6.87, 1.372, 18.108], [5.259, 9.944, 23.862], [1.661, 2.539, 15.921], [6.698, 6.32, 18.742], [9.006, 6.045, 19.756], [3.633, 10.146, 19.697], [5.365, 3.775, 20.023], [0.051, 4.715, 19.83], [0.004, 4.735, 21.909], [0.002, 7.458, 22.103], [0.013, 9.986, 21.904], [3.377, 1.285, 18.33], [1.76, 9.941, 23.86], [5.136, 7.718, 18.298], [3.505, 4.736, 21.91], [6.711, 5.296, 16.75], [0.005, 2.21, 22.102], [7.292, 4.79, 19.852], [1.79, 9.33, 20.202], [3.506, 7.456, 22.106], [8.753, 4.694, 23.864], [10.181, 8.644, 18.112], [7.01, 7.454, 22.097], [1.752, 2.517, 17.884], [8.502, 7.586, 18.46], [1.509, 5.913, 19.309], [1.76, 1.883, 23.912], [3.508, 0.737, 23.487], [5.109, 2.479, 18.418], [8.752, 7.139, 23.924], [0.534, 0.983, 18.441], [8.672, 8.805, 20.277], [8.788, 0.757, 19.613], [3.512, 9.981, 21.905], [7.006, 5.988, 23.493], [8.754, 3.324, 22.391], [5.149, 6.554, 16.663], [5.267, 8.908, 20.223], [8.457, 6.459, 16.833], [8.81, 3.45, 20.301], [7.004, 0.739, 23.491], [8.755, 8.574, 22.388], [5.579, 3.501, 16.731], [1.753, 4.691, 23.864], [8.76, 9.947, 23.856], [6.94, 8.932, 18.184], [8.88, 2.21, 18.116], [1.755, 8.572, 22.388], [9.237, 1.903, 16.206], [5.254, 0.949, 19.983], [1.704, 3.44, 20.283], [5.253, 1.888, 23.919], [5.255, 3.327, 22.391], [5.258, 8.572, 22.39], [1.749, 7.133, 23.918], [7.006, 9.984, 21.908], [0.001, 5.987, 23.494], [6.952, 10.345, 19.697], [3.318, 3.866, 18.123], [1.756, 3.325, 22.389], [3.503, 5.986, 23.496], [6.941, 5.297, 14.79], [8.754, 1.887, 23.918], [7.007, 4.732, 21.909], [10.412, 9.928, 19.644], [0.005, 3.66, 18.108], [0.588, 6.069, 16.486], [5.234, 4.59, 10.01], [7.893, 2.584, 11.656], [6.788, 1.148, 15.326], [3.751, 9.106, 18.007], [0.033, 2.439, 14.459], [4.218, 6.556, 19.539], [1.624, 9.816, 16.304], [8.66, 3.582, 13.613], [3.787, 0.98, 12.084], [3.76, 4.641, 14.961], [7.693, 3.936, 18.082], [6.574, 4.385, 12.437], [4.993, 5.942, 7.496]]}, "structure_after_r2SCAN": {"cell_angstrom": [10.5, 10.5, 29.0], "elements": "Si O O O O Si Si O O O Si O Si O O Si Si O Si Si O O O O O O O Si O O Si O O O O O O O Si O Si Si O O Si O Si O O O O Si O O O O Si O O O Si O O Si O O Si O O Si Si Si O Hf Hf O O O O O O O O Hf O Hf O O O O O Hf O Hf O Hf O O O O O Hf Hf O O Hf Hf O O O O O Hf Hf O O O O Hf Hf O O O O Hf Hf O O O O Hf Hf O O Hf Hf O Hf Hf O O O Hf O Rb O Y Rb O Y O Rb O Rb Rb O O Rb", "tags": "00000101101101110010101010110010110000110110010101101101111000011010010022122212111111222121212112212111221211122211112212211211122222211221221111111111111111", "positions_angstrom": [[2.89, 8.423, 5.652], [7.888, 6.806, 6.0], [8.286, 2.009, 6.978], [9.665, 8.575, 5.504], [4.387, 8.602, 5.076], [0.489, 9.865, 12.311], [6.776, 9.222, 8.533], [3.889, 2.519, 9.842], [1.483, 6.569, 11.856], [8.072, 8.752, 7.67], [8.974, 7.631, 11.94], [10.434, 4.95, 10.432], [1.938, 3.24, 6.719], [7.253, 10.162, 9.756], [8.703, 6.254, 12.747], [9.154, 5.688, 9.808], [1.843, 8.073, 8.193], [3.144, 2.26, 6.239], [7.782, 5.047, 13.403], [1.388, 6.0, 6.194], [6.275, 2.089, 10.418], [4.971, 0.527, 5.487], [2.016, 9.177, 12.144], [1.742, 9.541, 5.295], [7.824, 4.941, 10.343], [8.966, 5.626, 8.188], [9.234, 7.214, 10.373], [6.311, 5.125, 10.937], [0.643, 9.047, 7.652], [0.4, 2.81, 6.415], [0.056, 1.296, 10.092], [2.182, 4.626, 5.956], [6.08, 6.631, 11.459], [0.5, 0.54, 13.39], [7.006, 9.18, 5.242], [5.868, 2.868, 5.931], [1.496, 6.551, 7.725], [10.315, 5.756, 5.896], [2.255, 7.834, 11.249], [3.792, 7.46, 11.015], [8.16, 8.385, 6.075], [6.972, 9.95, 11.391], [7.224, 0.577, 12.468], [10.125, 0.452, 6.024], [8.85, 5.644, 6.565], [1.574, 1.825, 10.338], [0.329, 9.528, 6.114], [1.821, 8.222, 9.746], [4.987, 1.571, 7.99], [9.556, 2.283, 10.783], [2.346, 4.338, 10.807], [9.874, 1.693, 6.996], [0.012, 10.328, 10.811], [5.421, 9.371, 11.452], [2.157, 7.042, 5.216], [5.968, 7.97, 9.306], [5.319, 7.878, 10.809], [0.87, 4.263, 13.005], [7.737, 8.63, 11.885], [5.635, 9.435, 7.406], [4.702, 1.822, 6.398], [6.578, 3.609, 8.292], [3.113, 8.473, 7.269], [1.086, 4.98, 11.614], [10.124, 8.515, 12.672], [1.97, 3.516, 8.304], [2.426, 3.091, 9.801], [10.328, 1.296, 8.481], [8.047, 4.34, 6.101], [5.426, 2.779, 9.266], [7.188, 3.207, 6.823], [5.518, 9.542, 5.793], [3.51, 2.782, 21.8], [0.009, 1.312, 23.193], [3.195, 5.532, 19.472], [7.005, 2.782, 21.804], [5.255, 5.269, 23.57], [5.26, 7.71, 23.62], [6.86, 1.904, 17.834], [5.261, 10.519, 23.566], [1.688, 2.893, 15.728], [6.683, 6.882, 18.482], [9.005, 6.588, 19.458], [3.64, 10.7, 19.428], [5.363, 4.336, 19.731], [0.044, 5.265, 19.523], [0.006, 5.31, 21.612], [0.004, 8.033, 21.807], [0.015, 10.561, 21.608], [3.361, 1.836, 18.123], [1.762, 10.516, 23.564], [5.147, 8.291, 18.009], [3.507, 5.31, 21.614], [6.68, 5.868, 16.497], [0.008, 2.784, 21.806], [7.291, 5.33, 19.556], [1.796, 9.857, 19.897], [3.508, 8.031, 21.81], [8.756, 5.269, 23.568], [10.133, 9.243, 17.812], [7.012, 8.029, 21.801], [1.736, 3.041, 17.697], [8.512, 8.131, 18.2], [1.491, 6.45, 18.977], [1.762, 2.458, 23.616], [3.51, 1.312, 23.191], [5.1, 3.019, 18.156], [8.754, 7.714, 23.627], [0.535, 1.532, 18.271], [8.657, 9.351, 19.989], [8.771, 1.307, 19.376], [3.514, 10.556, 21.609], [7.008, 6.563, 23.197], [8.756, 3.899, 22.095], [5.193, 7.201, 16.323], [5.281, 9.456, 19.929], [8.408, 7.086, 16.51], [8.812, 3.999, 20.0], [7.007, 1.314, 23.195], [8.757, 9.149, 22.092], [5.545, 4.134, 16.556], [1.755, 5.266, 23.568], [8.762, 10.522, 23.56], [6.959, 9.493, 17.891], [8.846, 2.732, 17.886], [1.757, 9.147, 22.092], [9.261, 2.167, 16.05], [5.26, 1.505, 19.732], [1.688, 3.99, 19.971], [5.256, 2.462, 23.622], [5.257, 3.901, 22.095], [5.261, 9.147, 22.093], [1.752, 7.708, 23.622], [7.008, 10.559, 21.612], [0.003, 6.562, 23.198], [6.942, 10.896, 19.441], [3.29, 4.402, 17.836], [1.758, 3.9, 22.092], [3.505, 6.561, 23.2], [6.926, 5.658, 14.549], [8.756, 2.462, 23.622], [7.009, 5.307, 21.613], [10.407, 10.471, 19.395], [-0.02, 4.194, 17.79], [0.381, 6.388, 15.932], [5.212, 4.536, 9.967], [7.8, 2.52, 11.791], [7.375, 0.226, 15.448], [3.819, 9.721, 17.698], [0.058, 2.614, 14.369], [4.16, 7.127, 19.184], [1.636, 10.25, 16.185], [8.657, 3.711, 13.572], [3.814, 1.073, 12.196], [3.69, 4.976, 14.853], [7.726, 4.505, 17.779], [6.566, 4.385, 12.381], [5.008, 5.924, 7.469]]}, "run_times": ["melt and quench of 2 cells with the learned potential PET-MAD, 64 runs (158 atoms): 3,027 to 5,849 s each on 4 vCPUs (AMD EPYC).", "r²SCAN relaxation, 123 runs (158 atoms): 144 to 1,060 s each on 16 vCPUs (AMD EPYC, Intel Xeon).", "HSE06 single point, 4 runs (158 atoms): 428 to 952 s each on 16 vCPUs (AMD EPYC, Intel Xeon)."]}